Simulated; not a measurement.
{"formula": "Er6CoTe2", "space_group": "Amm2", "property": "magnetic moments under pressure", "method": {"name": "r²SCAN+rVV10, from cells of slightly less and more volume with the shape and atoms relaxed, at 0 K", "program": "our DFT code", "known_error": "In our tests of r²SCAN on three strongly magnetic metals, the net moment's fall with pressure was within 12% of the measured one in two of them, but three times too small in YFe₂, and in 29 crystals whose d ln m/d ln V was 1 or more, another meta-GGA found no magnetic order in half, and typically differed by a factor of two in the rest; none of those tests used our PAW files with 4f in the core."}, "notes": ["The values leave out spin–orbit coupling.", "The remaining notes are on the crystal's structure and ground state.", "Er is calculated as trivalent, with its 4f electrons held in the core, so their moment and levels are left out. Its PAW file is pslibrary's, regenerated with an added f projector that was set by agreement with VASP.", "r²SCAN+rVV10 can give a metal moments that are too large, or that the real one lacks, and can choose the wrong order."], "caution": "Some of these results are doubtful; see the notes after them.", "structure": {"cell": {"a": 3.888, "b": 14.305, "c": 8.11}, "sites": [["Er", "2a", 0, 0, 0], ["Er", "2b", 0.5, 0, 0.379], ["Er", "4d", 0, 0.1999, 0.4098], ["Er", "4e", 0.5, 0.1197, 0.7234], ["Co", "2a", 0, 0, 0.6365], ["Te", "4e", 0.5, 0.1653, 0.1089]], "relaxed_in": "r²SCAN+rVV10", "starting_structure": "a calculated one from the Materials Project"}, "values": {"log_moment_slope_with_log_volume": null, "hydrostatic_bulk_modulus_GPa": 63.0}, "ground_state": {"method": "r²SCAN+rVV10", "program": "our DFT code", "energy_above_hull_meV_per_atom": 10, "magnetic_order_without_4f_moments": "antiferromagnetic", "kind_of_order_is_decided_in_this_method": false}, "notes_on_the_results": {"notes": ["With 2% less and more volume (steps of 0.02 in ln V), and the shape and atoms relaxed, in the same magnetic order, the pressure changes by +1.32 and −1.21 GPa, which is a bulk modulus of 63.0 GPa. Each 1% of volume changes a by 0.36%, b by 0.31% and c by 0.33%.", "The integral of the spin density's size, which is 0.22 μB per atom, changes by −11.26% when squeezed and by +19.14% when stretched. Those make no single slope, as where the spin state changes. The squeezed side alone gives a d ln m/d ln V of 5.63 and the stretched side 9.57, and neither counts as a result.", "Its elastic constants didn't settle whether the structure is mechanically stable, and these results are for it with its symmetry kept.", "The remaining notes are on the crystal's structure and ground state.", "The crystal's relaxation began in space group P-62m with 9 atoms in the primitive cell, and didn't keep that symmetry.", "The magnetic order is undecided, since the lowest states are too close to rank with confidence.", "A further run with spin–orbit coupling ended with markedly other moments than the ground state's, which may or may not be the coupling's doing.", "Its lanthanide's own metal may have a lower magnetic order or stacking than we have counted, which could raise the energy above the hull slightly."]}, "run_times": {"this_property": ["Our DFT code, r²SCAN+rVV10 relaxation in a fixed cell, 8 runs (18 atoms, 198 k-points, spin-polarised): from 3.8 min (4 steps) to 6.5 min (6 steps) on 16 vCPUs (AMD EPYC), summing to 41 min."]}}